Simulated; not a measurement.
{"formula": "Ag2GeF8", "space_group": "C2/m", "property": "band gap", "method": {"name": "HSE06, without phonons or spin–orbit coupling", "program": "dft", "known_error": "We have no test on such magnets, and in our tests on 44 magnetic insulators of 3d metals HSE06 missed the measured gap by 0.7 eV on average."}, "notes": ["Whether the gap is direct is judged in the zone of the magnetic cell, which is twice as large as the crystal's primitive cell and folds its bands.", "The remaining notes are on the crystal's structure and ground state.", "r²SCAN+rVV10 can choose the wrong magnetic order, or give one to a crystal that really has none."], "caution": "The crystal's structure or ground state is in some doubt; see the notes after the results.", "values": {"band_gap_eV": 2.5, "gap_type": "indirect", "least_direct_gap_eV": 2.69, "sizes_of_the_largest_moments_within_atomic_spheres_μB": {"Ag": 0.6, "F": 0.16}}, "structure": {"cell": {"a": 8.814, "b": 7.048, "c": 4.594, "beta": 98.37}, "sites": [["Ag", "4i", 0.3567, 0, 0.7258], ["Ge", "2a", 0, 0, 0], ["F", "4i", 0.1196, 0, 0.708], ["F", "4i", 0.4113, 0, 0.2449], ["F", "8j", 0.1223, 0.1776, 0.1894]], "relaxed_in": "r²SCAN+rVV10", "starting_structure": "a calculated one from the Alexandria database"}, "ground_state": {"method": "r²SCAN+rVV10", "program": "dft", "energy_above_hull_meV_per_atom": 39, "band_gap_eV": 0.71, "magnetic_order": "antiferromagnetic"}, "notes_on_the_results": {"notes": ["The remaining notes are on the crystal's structure and ground state.", "The crystal's relaxation moved far from the starting structure.", "The crystal's strongest bonds, judged by their lengths, formed layers before its relaxation, and now form a three-dimensional network."]}, "run_times": {"this_property": ["HSE06 single point with band energies (22 atoms, 3×3×3 k-mesh, bands at 8 k-points, spin-polarised): 78 s on 16 vCPUs (AMD EPYC)."]}}